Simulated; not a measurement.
{"material": "amorphous Ta₉₅Hf₅ oxide", "family": "amorphous high-κ oxides", "design": {"base": "Ta", "second": "Hf", "second_percent": 5, "third": null, "third_percent": 0, "fourth": null, "fourth_percent": 0, "nitrogen": 0}, "nominal_atomic_percent": {"Hf": 1.44, "O": 71.22, "Ta": 27.34}, "method": "One cell of this glass, which learned potentials quenched from the melt and DFT then relaxed. One cell's values scatter about the glass's. Springs kept the hot anions from pairing. So fast a quench leaves more disorder than a real glass has, and the composition may really crystallise or unmix. VASP then calculated the cells in r²SCAN+rVV10 at one k-point, without spin. A cell counts as relaxed if no force is over 0.15 eV/Å. A learned potential proposes how the ions follow a strain or a field, and directions in which it slides are pinned. That can leave one cell's modulus a fifth too high. The moduli are Voigt's averages, an upper bound. Neighbours are counted within 1.32 times the cation's usual distance to its three nearest anions, and their means are over the cations. The mean bond length averages each kind of bond's median. The formation energy is from the elements' crystals and molecules, whose runs had their own cutoff and k-meshes, with no correction. The electrons' responses are plain r²SCAN's. The spectrum is of independent electrons on a finer mesh, with the empty bands raised by HSE06's shift. Tauc's line is fitted where α is 30,000 to 200,000 per cm, and no gap is given where it ends well below the cells' lowest transitions. The index is at 633 nm, from ε∞ in a finite field, with that spectrum's dispersion.", "check_against_measurements": {"summary": "Against measurements on dense films and bulk glasses of oxides and oxynitrides, this method's mean error, and its root-mean-square error in a change, were: density 1% low and 5% (45 cases); Young's modulus 18% low and 21% (29 cases); index 1% high and 3% (34 cases); dielectric constant κ 3% low and 37% (76 cases); Tauc gap 13% low and 23% (31 cases, and 1 with no value). Over amorphous materials of all sorts, they were 1% high and 2% for 50 bond lengths, and 1% high and 13% for 53 coordination numbers. No formation energy or thermal conductivity was compared.", "properties": {"density": {"bar": "met", "least_change_taken_as_resolved": "12%"}, "Young's modulus": {"bar": "missed, with an error in a change of 21% (23% among films), against a bar of 11% and 64% for predicting no change", "least_change_taken_as_resolved": "26%"}, "refractive index": {"bar": "missed, with an error in a change of 4.1% among films, against a bar of 3.5% and 19% for predicting no change", "least_change_taken_as_resolved": "7%"}, "dielectric constant κ": {"bar": "missed, with an error in a change of 37% (45% among films), against a bar of 15% and 90% for predicting no change", "least_change_taken_as_resolved": "57%"}, "Tauc gap": {"bar": "missed, with an error in a change of 23%, against a bar of 9% and 39% for predicting no change", "least_change_taken_as_resolved": "26%"}, "mean bond length": {"bar": "missed, with an error in a change of 2.7% among films, against a bar of 2% and 22% for predicting no change", "least_change_taken_as_resolved": "4%"}, "mean coordination number": {"bar": "missed, with an error in a change of 13% (15% among films), against a bar of 10% and 69% for predicting no change", "least_change_taken_as_resolved": "17%"}}}, "atoms_in_the_cell": {"Hf": 1, "O": 72, "Ta": 28}, "density_g_per_cm3": 7.521, "youngs_modulus_gpa": 104.558, "mean_coordination": 5.828, "mean_bond_length_angstrom": 1.977, "formation_energy_ev_per_atom": -3.039, "bulk_modulus_gpa": 75.53, "shear_modulus_gpa": 41.188, "failures": [], "structure_from_the_learned_potential": {"cubic_cell_side_angstrom": 11.256, "positions_angstrom": {"Hf": [[8.951, 6.003, 10.234]], "O": [[0.482, 6.448, 6.678], [3.306, 5.364, 3.946], [10.266, 0.805, 0.388], [7.65, 4.449, 9.887], [3.285, 10.058, 7.82], [10.781, 6.829, 9.458], [8.065, 3.265, 4.435], [5.498, 5.563, 10.74], [6.816, 1.426, 6.015], [6.005, 2.325, 0.15], [8.496, 3.043, 0.892], [9.55, 0.797, 5.199], [0.979, 2.754, 11.034], [9.183, 1.036, 2.817], [3.103, 1.366, 0.473], [9.595, 7.312, 0.443], [6.273, 8.974, 6.574], [9.56, 10.938, 7.734], [10.279, 4.587, 10.722], [1.455, 8.248, 9.753], [9.543, 5.055, 5.968], [4.821, 10.884, 2.016], [6.52, 1.637, 2.893], [2.826, 7.555, 7.823], [7.921, 7.203, 8.909], [3.902, 3.839, 7.612], [2.1, 5.222, 9.011], [0.945, 3.961, 7.026], [5.149, 0.14, 10.791], [2.078, 4.51, 1.759], [3.976, 3.603, 10.322], [4.134, 8.892, 0.053], [2.983, 1.534, 8.836], [9.029, 10.141, 10.62], [7.952, 5.687, 0.865], [2.143, 10.132, 1.823], [6.954, 7.985, 3.586], [2.084, 8.14, 3.457], [5.364, 8.496, 8.948], [7.665, 10.941, 1.243], [5.676, 2.03, 8.569], [0.68, 9.982, 7.294], [3.869, 6.643, 1.859], [2.204, 2.901, 5.183], [3.741, 2.633, 2.707], [2.713, 10.434, 10.114], [9.128, 9.218, 5.674], [0.252, 9.158, 4.882], [9.078, 8.917, 2.339], [1.087, 1.308, 7.342], [5.698, 4.432, 1.788], [11.133, 2.688, 1.978], [6.048, 5.3, 4.283], [5.323, 5.971, 8.035], [8.568, 6.028, 3.503], [11.116, 10.821, 2.767], [0.636, 0.308, 4.973], [11.128, 9.481, 0.634], [10.922, 3.12, 4.648], [7.416, 6.772, 6.129], [3.84, 1.496, 6.323], [7.183, 10.722, 4.348], [6.551, 7.776, 1.056], [1.64, 1.524, 3.076], [6.731, 4.105, 6.546], [0.36, 11.105, 9.639], [3.047, 10.979, 4.306], [4.93, 2.935, 4.769], [0.646, 5.71, 3.976], [9.574, 2.058, 9.649], [3.615, 6.851, 10.146], [1.132, 6.9, 1.161]], "Ta": [[3.304, 1.634, 4.347], [6.51, 7.407, 7.764], [1.207, 6.721, 8.349], [4.069, 5.167, 9.261], [3.429, 10.678, 0.673], [4.75, 4.328, 3.382], [3.521, 8.755, 9.216], [10.573, 10.456, 6.051], [9.636, 10.589, 1.382], [7.016, 4.072, 0.34], [4.89, 7.135, 0.456], [0.051, 4.811, 5.555], [8.113, 7.315, 2.132], [10.285, 2.828, 0.044], [0.138, 7.834, 11.184], [7.376, 9.044, 5.064], [1.791, 11.113, 8.385], [4.498, 1.787, 10.01], [10.901, 1.499, 3.681], [5.621, 2.662, 6.719], [1.447, 10.025, 3.704], [6.189, 0.705, 1.304], [2.044, 6.366, 2.838], [2.359, 2.704, 7.116], [9.799, 0.161, 9.53], [7.792, 5.137, 5.07], [1.844, 2.729, 1.461], [7.823, 1.384, 4.339]]}}, "structure_relaxed_by_dft": {"cubic_cell_side_angstrom": 11.22, "positions_angstrom": {"Hf": [[8.954, 5.99, 10.197]], "O": [[0.515, 6.442, 6.602], [3.153, 5.38, 4.118], [10.268, 0.791, 0.342], [7.663, 4.452, 9.812], [3.323, 9.976, 7.798], [10.771, 6.836, 9.417], [8.013, 3.265, 4.422], [5.483, 5.496, 10.721], [6.745, 1.468, 5.982], [5.993, 2.31, 0.095], [8.497, 3.011, 0.875], [9.524, 0.781, 5.177], [1.016, 2.756, 10.965], [9.14, 1.032, 2.797], [3.11, 1.345, 0.477], [9.635, 7.255, 0.488], [6.243, 8.992, 6.628], [9.577, 10.887, 7.719], [10.292, 4.594, 10.686], [1.487, 8.235, 9.7], [9.442, 5.083, 5.968], [4.824, 10.847, 2.019], [6.472, 1.618, 2.918], [2.899, 7.461, 7.825], [7.956, 7.196, 8.852], [3.844, 3.85, 7.561], [2.052, 5.187, 8.963], [0.818, 3.93, 7.008], [5.14, 0.116, 10.75], [2.046, 4.517, 1.823], [3.926, 3.579, 10.288], [4.059, 8.785, 0.152], [2.936, 1.529, 8.791], [9.05, 10.045, 10.601], [7.941, 5.674, 0.836], [2.132, 10.099, 1.832], [6.93, 7.977, 3.539], [2.155, 8.133, 3.501], [5.387, 8.427, 9.033], [7.664, 10.957, 1.176], [5.615, 2.053, 8.513], [0.713, 9.885, 7.252], [4.012, 6.33, 2.01], [2.129, 2.911, 5.168], [3.72, 2.7, 2.662], [2.756, 10.4, 10.075], [9.086, 9.172, 5.686], [0.219, 9.133, 4.809], [9.052, 8.911, 2.313], [1.053, 1.262, 7.297], [5.772, 4.336, 1.799], [11.107, 2.653, 1.935], [5.962, 5.356, 4.222], [5.336, 5.934, 8.048], [8.525, 5.991, 3.467], [11.1, 10.824, 2.746], [0.655, 0.316, 4.956], [11.137, 9.447, 0.661], [10.845, 3.149, 4.594], [7.343, 6.816, 6.054], [3.796, 1.531, 6.294], [7.172, 10.668, 4.381], [6.522, 7.72, 1.017], [1.649, 1.538, 3.065], [6.657, 4.149, 6.496], [0.397, 11.011, 9.601], [3.073, 10.981, 4.296], [4.832, 3.059, 4.734], [0.49, 5.774, 3.912], [9.568, 2.054, 9.581], [3.587, 6.784, 10.175], [1.269, 6.939, 1.158]], "Ta": [[3.29, 1.691, 4.323], [6.504, 7.39, 7.759], [1.208, 6.721, 8.293], [4.023, 5.137, 9.206], [3.442, 10.613, 0.685], [4.631, 4.471, 3.286], [3.537, 8.694, 9.231], [10.556, 10.411, 6.024], [9.623, 10.553, 1.378], [7.024, 4.045, 0.311], [4.863, 7.015, 0.511], [11.19, 4.829, 5.517], [8.096, 7.285, 2.114], [10.282, 2.817, 0.006], [0.193, 7.813, 11.162], [7.334, 8.959, 5.094], [1.816, 11.037, 8.339], [4.463, 1.765, 9.964], [10.863, 1.498, 3.656], [5.523, 2.702, 6.658], [1.483, 10.016, 3.697], [6.179, 0.729, 1.289], [1.999, 6.35, 2.92], [2.261, 2.713, 7.096], [9.799, 0.142, 9.52], [7.699, 5.091, 5.024], [1.859, 2.734, 1.449], [7.778, 1.343, 4.335]]}}, "run_times": ["melt and quench on the learned potential PET-MAD-S 1.6 (with VASP's single points, to correct its pressure), 6 runs (97 to 101 atoms): 2,884 to 8,196 s each on 4 vCPUs (AMD EPYC, Intel Xeon).", "r²SCAN+rVV10 relaxation in VASP, 6 runs (97 to 101 atoms): 329 to 1,320 s each on 16 vCPUs (AMD EPYC, Intel Xeon).", "r²SCAN response to a field in VASP, 4 runs (97 to 101 atoms): 1,518 to 3,167 s each on 16 vCPUs (AMD EPYC).", "r²SCAN+rVV10 force constants in VASP, 4 runs (97 to 101 atoms): 563 to 844 s each on 16 vCPUs (AMD EPYC).", "r²SCAN+rVV10 elastic constants in VASP, 6 runs (97 to 101 atoms): 601 to 1,693 s each on 16 vCPUs (AMD EPYC).", "HSE06 levels in VASP, 4 runs (97 to 101 atoms): 226 to 315 s each on 16 vCPUs (AMD EPYC).", "r²SCAN optical spectrum in VASP, 4 runs (97 to 101 atoms): 556 to 889 s each on 16 vCPUs (AMD EPYC)."]}